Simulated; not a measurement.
{"formula": "AgAlSe2", "space_group": "P4_2/m", "property": "effective masses", "method": {"name": "r²SCAN+rVV10 without spin–orbit coupling or phonons, as the bare bands' conductivity masses, averaged over each edge's carriers at 300 K", "program": "The DFT code and BoltzTraP2 26.3.1", "known_error": "In our tests against HSE06 with spin–orbit coupling, r²SCAN's mean masses were 8% off for the electrons of 12 semiconductors and 13% off for the holes of nine, which were mostly too light."}, "notes": ["A carrier's mass is the harmonic mean over directions.", "The distance to the next band is the least at one k-point, among the states within 0.1 eV of the edge.", "The remaining notes are on the crystal's structure and ground state.", "r²SCAN+rVV10 puts Cu's and Ag's filled d levels too high, so such a compound's gap is typically 0.6 to 1.1 eV too narrow, and can close."], "structure": {"cell": {"a": 6.095, "c": 6.073}, "sites": [["Ag", "2c", 0, 0.5, 0], ["Al", "2e", 0, 0, 0.25], ["Se", "4j", 0.2521, 0.177, 0]], "relaxed_in": "r²SCAN+rVV10", "starting_structure": "a calculated one from the Open Quantum Materials Database"}, "values": {"electron_mass_mₑ": 0.63, "electron_masses_by_direction_mₑ": {"in the ab plane": 0.73, "along c": 0.48}, "electron_density_of_states_mass_mₑ": 0.7, "effective_density_of_conduction_states_at_300_K_per_cm3": 1.5e+19, "conduction_bottom_at": "Γ", "distance_to_the_next_conduction_band_eV": 0.35, "hole_mass_mₑ": 0.71, "hole_masses_by_direction_mₑ": {"in the ab plane": 1.1, "along c": 0.41}, "hole_density_of_states_mass_mₑ": 1.2, "effective_density_of_valence_states_at_300_K_per_cm3": 3.5e+19, "valence_top_at": "R", "distance_to_the_next_valence_band_eV": 0.32}, "ground_state": {"method": "r²SCAN+rVV10", "program": "dft", "energy_above_hull_meV_per_atom": 97, "magnetic_order": "none"}, "notes_on_the_results": {"notes": ["The remaining notes are on the crystal's structure and ground state.", "The crystal lies 97 meV per atom above another structure of this formula, a measured one (COD 1509160) in space group I-42d."]}, "run_times": {"this_property": ["r²SCAN+rVV10 single point with band energies (8 atoms, 48 k-points, bands at 42 k-points): 8 s on 4 vCPUs (AMD EPYC).", "r²SCAN+rVV10 single point with band energies, 5 runs (8 atoms, 48 k-points): from 6 s (bands at 226 k-points) to 10 s (bands at 256 k-points) on 16 vCPUs (AMD EPYC), summing to 41 s.", "BoltzTraP2, band interpolation and Boltzmann transport (8 atoms, 4 bands, 617 irreducible k-points): 19 s on 4 vCPUs (AMD EPYC).", "Together these used 13 vCPU-minutes."]}}